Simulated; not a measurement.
{"step": "SiH4* + F* → SiH3* + HF*", "covered_by": "F*, 12 in the cell, or 11.8 a nm²", "face": "Ru(0001)", "about": "Part of a network of reactions for the thermal atomic layer deposition of Ru on itself. The slab was cut from the crystal at rev-vdW-DF2's lattice (a = 2.711, c = 4.276 Å), and is 6.4 Å thick, with its lowest 50% of atoms held. In rev-vdW-DF2's tests of this slab with Cl, CO and an adatom, a finer k-mesh than the energies' moved an energy of adsorption by up to 0.01 eV (0.5%), a wider cell (where the site was the same) by 0.01 eV (0.6%), and more held layers by 0.07 eV (3.3%), where the percentages are of those energies' mean size.", "method": "Plane-wave PAW DFT in our DFT code. rev-vdW-DF2 made the structures and vibrations, from starts that learned potentials proposed, and r²SCAN+rVV10, optB88-vdW and RPBE are single points on those structures. optB88-vdW is close kin to rev-vdW-DF2, so their agreement shows little. RPBE has no dispersion, so it binds large fragments too weakly, to the slab and to each other. A star marks what is adsorbed. Energies are electronic, with no zero-point energy unless they say so. PET-MAD ran with D3 dispersion. The slab is Ru64, with its lowest 32 atoms held, in a cell of 1.02 nm² by 22.5 Å, with a dipole correction. Its k-mesh is 2×2 shifted for structures and 3×3 shifted for energies, which are extrapolated from a Gaussian smearing of 0.2 eV. Each energy had a search for lower electronic states. rev-vdW-DF2's also tested for a magnet, and the other methods have spin only where it found one. In a bond or a structure the slab's atoms are marked (s) and the layer's (l), and z is from the slab's highest atom under the layer alone. Atoms count as bonded within 1.22 times the sum of their covalent radii plus 0.1 Å, and hollows of different stacking aren't told apart. Wavenumbers are with the slab held still, so by the reduced mass the stretch of a bond to one of its atoms is too low, by up to about half where that atom is much the lighter. The layer is held still too, so the stretch of a heavy atom's bond to one of its light atoms can be several times too low. The layer's copies are spectators, and whatever the equation names is added to them. Every structure has that same count, which stay whole on the slab but are arranged anew, and its energy is taken against the layer alone, as its own search arranged it, which needn't be the lowest way. What is added can squeeze the spectators into the rest of a small cell, which can cost more than on a wide face at this coverage. Only a metal atom that is added, bare or in a complex, may bond to spectators, and not if one of its ligands is their like. Any other bond to one counts as another species, and so as another step. Whether such a layer would form, or last at a process's temperature, isn't tested here. Each reactant and product is at its lowest found, in a cell of its own with the whole layer. But SiH4* was sought by landing the free molecule, so a lower form may lie behind a barrier. A path may pass through such a form, and the values still count from the given one.", "the_layer_alone_in_rev-vdW-DF2": {"copies_by_their_bonds": {"F to 3 Ru": 8, "F to 1 Ru": 4}}, "search": "The learned potential PET-MAD began 18 scans and 40 guesses with the bonds half made, tried tops in 80 further arrangements of the spectators, and refined the lowest. DFT tried 2 of its lowest paths, and a lower one may exist. Moves between sites, of the spectators too, are taken to be faster than the step.", "known_errors": ["Against 15 barriers of small molecules on Ru, Rh, Ir and NiAl, derived from measurements (three are those of functionals that match molecular beams, one of them RPBE), the mean absolute error was 0.41 eV (46% of the mean size) in rev-vdW-DF2, 0.50 (55%) in r²SCAN+rVV10, 0.35 (39%) in optB88-vdW and 0.16 (18%) in RPBE. On average rev-vdW-DF2 put the 7 from the gas 0.56 eV (77%) too low, the 5 splittings on the surface 0.29 eV (31%) too low and the 3 recombinations 0.28 eV (22%) too high. In rev-vdW-DF2, 29 differences between them of over 0.2 eV (0.87 on average) were 58% off, and 86% had the right sign. So rev-vdW-DF2 missed our pass mark (0.2 eV and 25%, with differences under 50% off and 85% right in sign). RPBE met it. Trends between faces are barely tested. No measured case had a halogen, a precursor or a large ligand, or was on Mo or a silicide.", "That check is of clean faces. Among spectators only two values were checked, water's binding among O on Ru and CO's barrier to burning among O on Rh (with 0.44 of a layer, against the measured 0.5), and the mean absolute error was 0.18 eV (20% of the mean size) in rev-vdW-DF2, 0.33 (37%) in r²SCAN+rVV10, 0.18 (21%) in optB88-vdW and 0.27 (30%) in RPBE. These are too few for a pass.", "A lower arrangement may exist. A fragment that is no step's reactant has seldom had such a start.", "Of 161 random states and tops on covered faces, a search twice as long from another seed found one lower by over 0.1 eV for 29 (18%), by 1.12 eV at most, and only a higher one for 25. It found one for 1 of the 2 that had none.", "In 14 random cases with no spin in the narrower cells, VASP's r²SCAN+rVV10 gave the saddles' heights over their two ends within 0.008 eV of this program's on average (1.0% of their mean size), and 0.04 eV at worst."], "outcome": "On the lowest proposed path DFT couldn't converge this step's saddle, so the barrier is only an estimate, which may be too high or too low. The top is no stationary point: DFT relaxed it with its reacting coordinates held where PET-MAD's path was highest, and with springs on any other bond within the adsorbate that was about to part. ", "reaction_energy_eV": {"covered": {"rev-vdW-DF2": -1.12, "r²SCAN+rVV10": -1.06, "optB88-vdW": -1.16, "RPBE": -1.24, "range": "0.18 eV, 16% of their mean size (0.10 eV without RPBE)", "signs": "agree"}}, "in_rev-vdW-DF2": {"apart": {"SiH4*": "Si to 3 Ru; H to 1 Ru (×3)", "F*": "F to 3 Ru", "HF*": "F to 1 Ru", "SiH3*": "Si to 3 Ru; H to 1 Ru (×2)"}, "at_the_top": {"bonds_to_the_slab_Å": {"Si1–Ru(s)": [2.51, 2.63, 3.0], "H2–Ru(s)": [1.85], "H4–Ru(s)": [1.75], "F6–Ru(s)": [2.21]}, "own_bonds_Å": {"Si1–H3": 1.49, "Si1–H4": 1.66, "Si1–H5": 1.48, "H2–F6": 1.26}, "bader_charge_e": 0.07, "bader_charges_e": {"Si1": 1.97, "H2": 0.22, "H3": -0.58, "H4": -0.41, "H5": -0.55, "F6": -0.58}, "work_function_eV": {"the_layer_alone": 7.5, "with_it": 7.33}, "to_the_nearest_spectators_Å": ["H4–F(l) 2.47", "F6–F(l) 2.62", "F6–F(l) 2.63"], "structure_Å": "Si1 0.00 0.00 2.11; H2 0.87 -1.76 1.56; H3 -1.15 -0.66 2.78; H4 -0.67 1.45 1.67; H5 0.99 0.49 3.10; F6 1.04 -2.96 1.90; Ru(s) -1.86 -0.88 -0.08; Ru(s) -0.46 1.41 -0.07; Ru(s) 0.89 -0.87 -0.07; Ru(s) 2.20 -3.23 0.03; F(l) -1.62 3.72 1.86; F(l) 0.98 -5.58 1.85; F(l) 3.64 -3.13 1.50"}}, "notes": ["HF* is bound differently on the clean face (no bond to the slab), so the two faces' values are of unlike states."], "doubts": ["Some of these results are doubtful; see the notes after them."], "notes_on_the_results": {"doubts": ["In rev-vdW-DF2 1 of 6 starts of HF* didn't stay as they were. The lowest of those bonded to a spectator, or changed or pushed off one, 0.31 eV above the given state.", "In rev-vdW-DF2 2 of 4 starts of SiH3* didn't stay as they were. The lowest of those bonded to a spectator, or changed or pushed off one, 1.42 eV below the given state, which may be short-lived.", "Another path has a saddle in rev-vdW-DF2, at +0.80 eV from this top."]}, "run_times": ["a search for a fragment's layers with the learned potential PET-MAD (88 atoms): 1,569 s on 16 vCPUs (AMD EPYC).", "anneals by molecular dynamics, and relaxations with a learned potential, and not DFT (76 atoms): 120 s on one shared H100.", "relaxations with a learned potential, and not DFT (76 atoms): 2 s on one shared H100.", "rev-vdW-DF2 relaxation of a slab in our DFT code, 4 runs (76 atoms): 44 to 110 s each on 16 vCPUs (AMD EPYC).", "rev-vdW-DF2 single point on a slab in our DFT code, with a search for lower electronic states, 3 runs (76 to 82 atoms): 32 to 429 s each on 16 vCPUs (AMD EPYC, Intel Xeon).", "a search for a fragment's poses with the learned potential PET-MAD (69 atoms): 114 s on 16 vCPUs (AMD EPYC).", "a search for a fragment's poses among spectators with the learned potential PET-MAD (81 atoms): 497 s on 16 vCPUs (AMD EPYC).", "a search for a step's saddles with the learned potential PET-MAD (82 atoms): 4,874 s on 16 vCPUs (Intel Xeon).", "rev-vdW-DF2 search for a saddle and its ends in our DFT code, with the learned potential PET-MAD choosing the steps (82 atoms): 5,588 s on 16 vCPUs (Intel Xeon).", "r²SCAN+rVV10 single point on a slab in our DFT code, with a search for lower electronic states, 2 runs (76 to 82 atoms): 122 to 238 s each on 16 vCPUs (AMD EPYC, Intel Xeon).", "optB88-vdW single point on a slab in our DFT code, with a search for lower electronic states, 2 runs (76 to 82 atoms): 39 to 89 s each on 16 vCPUs (AMD EPYC, Intel Xeon).", "RPBE single point on a slab in our DFT code, with a search for lower electronic states, 2 runs (76 to 82 atoms): 35 to 55 s each on 16 vCPUs (AMD EPYC, Intel Xeon).", "rev-vdW-DF2 force constants of an adsorbate by finite differences in our DFT code (82 atoms): 397 s on 16 vCPUs (AMD EPYC)."]}